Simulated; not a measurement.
{"step": "CH3CHCH2* → CH3CHCH* + H*", "face": "Ir(100)", "about": "Part of a network of reactions for the thermal atomic layer deposition of Ir on itself. The slab was cut from the crystal at rev-vdW-DF2's lattice (a = 3.859 Å), and is 7.7 Å thick, with its lowest 60% of atoms held. In rev-vdW-DF2 its surface energy is 22% above that of the lowest face that was tried, (111). In rev-vdW-DF2's tests of this slab with Cl, CO and an adatom, a finer k-mesh than the energies' moved an energy of adsorption by up to 0.009 eV (0.5%), a wider cell (where the site was the same) by 0.02 eV (0.9%), and more held layers by 0.06 eV (3.3%), where the percentages are of those energies' mean size. This face is as it was cut. A real clean Ir(100) takes on a denser, nearly hexagonal top layer, which many adsorbates undo, and which wasn't calculated.", "method": "Plane-wave PAW DFT in our DFT code. rev-vdW-DF2 made the structures and vibrations, from starts that learned potentials proposed, and r²SCAN+rVV10, optB88-vdW and RPBE are single points on those structures. optB88-vdW is close kin to rev-vdW-DF2, so their agreement shows little, and RPBE has no dispersion, so it binds large fragments too weakly. A star marks what is adsorbed. Each fragment is alone in its cell on a clean face, where a film that grows is crowded and rough. Energies are electronic, with no zero-point energy unless they say so. The slab is Ir80, with its lowest 48 atoms held, in a cell of 1.19 nm² by 25 Å, with a dipole correction. Its k-mesh is 2×2 shifted for structures and 3×3 shifted for energies, which are extrapolated from a Gaussian smearing of 0.2 eV. Each energy had a search for lower electronic states. rev-vdW-DF2's also tested for a magnet, and the other methods have spin only where it found one. Wavenumbers are with the slab held still, so by the reduced mass the stretch of a bond to one of its atoms is too low, by up to about half where that atom is much the lighter. Reactants and products are each at their lowest found, and apart, from runs that aren't among those timed here. Free molecules and solids were relaxed in rev-vdW-DF2 too, in cells and meshes of their own, and each method has one cutoff for them and the slab. Atoms count as bonded within 1.22 times the sum of their covalent radii plus 0.1 Å, and hollows of different stacking aren't told apart.", "search": "The learned potential PET-MAD began 18 scans and 40 guesses with the bonds half made, and refined the lowest, which it also tried at 24 other places. Another learned potential climbed from 32 copies of the lowest tops. DFT tried 4 of the lowest paths, and a lower one may exist. Moves between sites and conformers are taken to be faster than the step. One calculator jumped between all these structures, which is the likely cause of any warning on its trajectory's energy.", "known_errors": ["Against 15 barriers of small molecules on Ru, Rh, Ir and NiAl, derived from measurements (three are those of functionals that match molecular beams, one of them RPBE), the mean absolute error was 0.41 eV (46% of the mean size) in rev-vdW-DF2, 0.50 (55%) in r²SCAN+rVV10, 0.35 (39%) in optB88-vdW and 0.16 (18%) in RPBE. On average rev-vdW-DF2 put the 7 from the gas 0.56 eV (77%) too low, the 5 splittings on the surface 0.29 eV (31%) too low and the 3 recombinations 0.28 eV (22%) too high. In rev-vdW-DF2, 29 differences between them of over 0.2 eV (0.87 on average) were 58% off, and 86% had the right sign. So rev-vdW-DF2 missed our pass mark (0.2 eV and 25%, with differences under 50% off and 85% right in sign). RPBE met it. Trends between faces are barely tested. No measured case had a halogen, a precursor or a large ligand, or was on Mo or a silicide.", "A random 162 steps were searched again on PET-MAD alone, about three times as hard and from another seed. In rev-vdW-DF2 its top was over 0.1 eV lower (about 14% of a typical barrier) in 24, and that much higher in 11. Only 10 of the lower ones were converged saddles that lead to the products, and those were at most 0.5 eV lower.", "As a test of the program alone, VASP made r²SCAN+rVV10 single points on the same structures for 1099 steps of smaller fragments without spin. Its barriers differed from our DFT code's by a mean 0.004 eV (0.6% of their mean size), and by at most 0.03."], "outcome": "The top is a saddle that was converged on DFT's forces, with a negative curvature along its mode. DFT relaxations from its two sides gave the structures before and after it. Those could stop at 0.05 eV/Å, so either may be a shelf and no true minimum.", "top_above_the_reactants_eV": {"rev-vdW-DF2": 0.35, "r²SCAN+rVV10": 0.27, "optB88-vdW": 0.43, "RPBE": 0.38, "range": "0.16 eV, 45% of their mean size (0.16 eV without RPBE)"}, "top_above_the_free_molecule_eV": {"rev-vdW-DF2": -1.34, "r²SCAN+rVV10": -1.69, "optB88-vdW": -1.21, "RPBE": -0.31, "range": "1.38 eV, 121% of their mean size (0.48 eV without RPBE)", "signs": "agree"}, "reaction_energy_eV": {"rev-vdW-DF2": -0.29, "r²SCAN+rVV10": -0.47, "optB88-vdW": -0.17, "RPBE": -0.19, "range": "0.30 eV, 107% of their mean size (0.30 eV without RPBE)", "signs": "agree"}, "rates": {"about": "By transition-state theory, at kT/h over the highest in free energy of the top and the two sides, with no tunnelling, diffusion or count of equivalent paths. Where two fragments meet, a constant is per site, and is to be multiplied by both coverages. The adsorbate's atoms vibrate harmonically on a rigid slab, with imaginary modes and those under 50 cm⁻¹ raised to that, which understates the entropy of what is loosely bound.", "°C": [200, 300, 400], "forward": {"rev-vdW-DF2_zero_point_change_to_the_top_eV": -0.13, "rev-vdW-DF2_prefactor_over_the_top_at_300_°C_per_s": "8.5e+12", "log10_rate_constant_per_s": {"rev-vdW-DF2": [10.6, 11.0, 11.4], "r²SCAN+rVV10": [11.4, 11.7, 12.0], "optB88-vdW": [9.6, 10.3, 10.7], "RPBE": [10.2, 10.7, 11.1], "range": [1.8, 1.4, 1.3], "range_without_RPBE": [1.8, 1.4, 1.3]}}, "backward": {"rev-vdW-DF2_zero_point_change_to_the_top_eV": 0.04, "rev-vdW-DF2_prefactor_over_the_top_at_300_°C_per_s": "1.4e+13", "log10_rate_constant_per_s": {"rev-vdW-DF2": [5.8, 7.1, 8.1], "r²SCAN+rVV10": [4.8, 6.3, 7.4], "optB88-vdW": [6.2, 7.5, 8.4], "RPBE": [6.6, 7.8, 8.6], "range": [1.8, 1.5, 1.2], "range_without_RPBE": [1.4, 1.2, 1.0]}}, "from_the_gas": {"about": "Of an ideal gas that is trapped at every collision, and then either leaves or takes this step, on 15 sites a nm².", "collisions_per_site_and_s_at_10_Pa": [12000.0, 11000.0, 10000.0], "log10_chance_per_collision": {"rev-vdW-DF2": [0.0, 0.0, 0.0], "r²SCAN+rVV10": [0.0, 0.0, 0.0], "optB88-vdW": [0.0, 0.0, 0.0], "RPBE": [-0.5, -1.1, -1.5], "range": [0.5, 1.1, 1.5], "range_without_RPBE": [0.0, 0.0, 0.0]}}}, "in_rev-vdW-DF2": {"apart": {"CH3CHCH2*": "C to 1 Ir (×2)", "CH3CHCH*": "C to 2 Ir (×2); H to 1 Ir", "H*": "H to 2 Ir"}, "along_the_path": {"before": {"eV_against_the_top_on_the_structures_mesh": -0.38, "parting_C1–H2_Å": 1.1, "bonded": "C to 1 Ir (×2)"}, "top": {"eV_against_the_top_on_the_structures_mesh": 0.0, "parting_C1–H2_Å": 1.5, "bonded": "C to 2 Ir; H to 1 Ir; C to 1 Ir"}, "after": {"eV_against_the_top_on_the_structures_mesh": -0.62, "parting_C1–H2_Å": 2.8, "bonded": "C to 2 Ir (×2); H to 2 Ir; H to 1 Ir"}}, "at_the_top": {"bonds_to_the_slab_Å": {"C1–Ir(s)": [2.13, 2.13], "H2–Ir(s)": [1.66], "C4–Ir(s)": [2.21]}, "own_bonds_Å": {"C1–H3": 1.09, "C1–C4": 1.44, "C4–H5": 1.11, "C4–C6": 1.5, "C6–H7": 1.1, "C6–H8": 1.1, "C6–H9": 1.1}, "bader_charge_e": -0.08, "bader_charges_e": {"C1": -0.24, "H2": 0.03, "H3": 0.07, "C4": -0.08, "H5": 0.04, "C6": 0.04, "H7": 0.03, "H8": 0.02, "H9": 0.02}, "work_function_eV": {"clean": 5.81, "with_it": 5.13}, "d_band_centre_of_the_bonded_atoms_when_clean_eV": -2.02, "largest_move_of_a_slab_atom_Å": 0.18, "wavenumbers_cm-1": "749i 48 139 194 225 268 351 381 480 614 850 893 927 1010 1051 1153 1163 1324 1353 1421 1431 1923 2830 2922 2991 3022 3026", "structure_Å": "C1 0.00 0.00 1.70; H2 0.50 -1.41 1.79; H3 -0.95 -0.01 2.25; C4 1.00 0.94 2.12; H5 2.05 0.59 2.07; C6 0.73 1.94 3.21; H7 1.36 2.83 3.08; H8 -0.32 2.26 3.21; H9 0.97 1.50 4.19; Ir(s) 0.21 -1.46 0.15; Ir(s) 0.18 1.42 0.13"}}, "notes": ["No barrier was sought between the gas and its adsorbed state."], "run_times": ["a search for a fragment's poses with the learned potential PET-MAD (89 atoms): 679 s on 16 vCPUs (Intel Xeon).", "a search for a step's saddles with the learned potential PET-MAD (89 atoms): 1,155 s on 16 vCPUs (Intel Xeon).", "rev-vdW-DF2 search for a saddle and its ends in our DFT code, with the learned potential PET-MAD choosing the steps, 2 runs (89 atoms): 1,169 to 5,868 s each on 16 vCPUs (AMD EPYC, Intel Xeon).", "rev-vdW-DF2 relaxation of a slab in our DFT code (80 atoms): 58 s on 16 vCPUs (Intel Xeon).", "rev-vdW-DF2 single point on a slab in our DFT code, with a search for lower electronic states, 3 runs (80 to 89 atoms): 29 to 641 s each on 16 vCPUs (AMD EPYC).", "r²SCAN+rVV10 single point on a slab in our DFT code, with a search for lower electronic states, 2 runs (80 to 89 atoms): 193 to 398 s each on 16 vCPUs (AMD EPYC, Intel Xeon).", "optB88-vdW single point on a slab in our DFT code, with a search for lower electronic states, 2 runs (80 to 89 atoms): 49 to 83 s each on 16 vCPUs (AMD EPYC).", "RPBE single point on a slab in our DFT code, with a search for lower electronic states, 2 runs (80 to 89 atoms): 56 to 82 s each on 16 vCPUs (AMD EPYC, Intel Xeon).", "searches for saddles and their ends with a learned potential, and not DFT (89 atoms): 20 s on one shared H100.", "rev-vdW-DF2 force constants of an adsorbate by finite differences in our DFT code, 2 runs (89 atoms): 571 to 649 s each on 16 vCPUs (AMD EPYC)."]}